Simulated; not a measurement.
{"property": "adsorption energy", "adsorbate": "Si(nPr)(OMe)3", "adsorbate_name": "trimethoxy(propyl)silane", "adsorbate_formula": "C6H16O3Si", "surface": "bare Ru(0001)", "series": ["Adsorption of Si(nPr)(OMe)3 on the close-packed faces of bare metals, changing the metal", "Adsorption of Si(nPr)(OMe)3 on the metals, nitrides and oxides that meet in selective deposition, changing the surface", "Adsorption of Si(nPr)(OMe)3 on Ru(0001), changing how the surface is ended"], "definition": "The energy of the slab with one adsorbate, less those of the relaxed clean slab and the free adsorbate, so that a negative one means binding. It has no zero-point, thermal or spin–orbit term.", "method": "Plane-wave PAW DFT, with a dipole correction and Gaussian smearing of 0.2 eV, extrapolated to none. r²SCAN+rVV10 relaxed the slabs at a cutoff of 570 eV with a shifted 2×2 mesh, and their energies are single points with a shifted 3×3 mesh. rev-vdW-DF2 and vdW-DF2 each relaxed the lowest structure and its references again, with no search of its own (so a looser form may be lower in it) and with the slab scaled to its own lattice, at 510 eV (570 for vdW-DF2). The free adsorbate is in a box, at Γ with 0.01 eV of smearing, relaxed from a conformer that the learned potential OrbMol chose. The DFT code's cutoffs are the middle of a smooth edge, and its single points have its search for lower electronic states. The slab's runs have no spin.", "slab": "The slab was cut from the bulk crystal, with 4 atomic layers. The lowest 2 are held at the bulk's places. Its pattern was then repeated in a wider cell. Its cell has 100 Ru, and one adsorbate on one side, which is 0.63 per nm².", "search": "The learned potential PET-MAD with D3 and another learned potential proposed poses from 240 starts and 48 further moves. DFT took a few steps in 10 trials, and went on to relax 4. The search was for the whole molecule, and didn't look for its reactions, whose products may lie much lower. Starts were put in contact, so a barrier may lie between the gas and a structure here.", "known_errors": "Against 16 measured energies of NH₃ and small organic molecules on Cu, Ag, Au and Pt, r²SCAN+rVV10 failed our check. It missed them by 0.22 eV on average (31% of their mean), always binding too strongly, and changes between like cases by 0.22 eV (42%). The other methods' errors in the energies were 11% in rev-vdW-DF2, 34% in vdW-DF2 and 55% in RPBE (4 cases). None of those adsorbates had Si. Against the RPA on its own structures, on Cu, Ru, Mo and TiN, r²SCAN+rVV10 bound molecules more strongly by 0.42 eV on average (44%, in 38 cases), and atoms and radicals by 0.45 eV (12%, in 17). rev-vdW-DF2 did so by 21% and 13%. In 70 random cases, two searches that were at least as thorough as this one differed by over 0.05 eV in five (by up to 1.2 eV, or about 50%), and in a sixth only one of them found a minimum with the molecule whole. So a lower structure is missed in a few per cent or more. In 25 cases, 1.3 to 2 times the area moved the energy by 0.02 eV on average (1%), and 0.19 at most. On ten metallic faces two more held layers moved CO's and O's energies by 0.06 eV on average (2%), and by 0.13 at most.", "adsorption_energy_eV": {"r²SCAN+rVV10": -1.93, "rev-vdW-DF2": -1.53, "vdW-DF2": -1.09}, "agreement": "The 3 functionals agree on the sign. They span 0.84 eV, or 44% of r²SCAN+rVV10's value.", "log10_of_the_desorption_rate_per_s": {"about": "Only an estimate, which takes the binding energy for the barrier. Its prefactor of 1e16 per second is assumed, and could be off by two or three powers of ten. Each 0.1 eV of error in the energy is about another, and r²SCAN+rVV10 mostly binds too strongly, so the true rate is probably higher, and may lie outside the range. A reaction may come first.", "150 °C": {"r²SCAN+rVV10": -7, "range_over_the_functionals": [-7, 3]}, "300 °C": {"r²SCAN+rVV10": -1, "range_over_the_functionals": [-1, 6]}}, "in_r²SCAN+rVV10": {"geometry": {"about": "A bond here is a distance within 0.4 Å of the sum of two covalent radii, or 0.3 Å with H.", "binding": "2 of its O are each bonded to 1 Ru of the surface.", "bonds_to_the_surface": {"adsorbate O (which had bonds to 1 C and 1 Si) to surface Ru": {"ang": [2.24, 2.25], "bond_index_ICOBI": [0.19, 0.19]}}, "height_of_its_lowest_O_over_the_outermost_Ru_ang": 2.28, "its_most_changed_bonds_free_and_adsorbed_ang": {"Si–O": [[1.63, 1.663], [1.643, 1.664], [1.628, 1.626]], "C–O": [[1.418, 1.444], [1.421, 1.446], [1.418, 1.431]], "Si–C": [[1.851, 1.839]]}, "largest_move_in_the_slab_but_for_H_ang": {"Ru": 0.05}, "shortest_distance_to_its_periodic_images_ang": 5.89}, "parts_of_the_energy_eV": {"straining_the_slab": 0.07, "straining_the_adsorbate": 0.22, "between_its_periodic_images_without_the_slab": 0.0, "joining_the_two_in_those_shapes": -2.22}, "rVV10's_term_within_the_whole_eV": -0.92, "bader_charges_e": {"net_on_the_adsorbate's_atoms": -0.02, "at_its_closest_bonds_before_and_after": {"adsorbate O (which had bonds to 1 C and 1 Si)": [-1.41, -1.39], "surface Ru": [-0.06, 0.1]}}, "dipole_of_the_free_adsorbate_debye": 1.21, "work_function_clean_and_covered_eV": [5.15, 3.94], "d_band_centre_of_the_clean_site_from_the_fermi_level_eV": {"Ru": -1.58}, "other_relaxed_structures": [{"binding": "3 of its O are each bonded to 1 Ru of the surface.", "closest_bonds": ["adsorbate O (which had bonds to 1 C and 1 Si) to surface Ru, 2.27 Å", "adsorbate O (which had bonds to 1 C and 1 Si) to surface Ru, 2.30 Å"], "energy_from_the_same_zero_eV": -1.91}, {"binding": "2 of its O are each bonded to 1 Ru of the surface.", "closest_bonds": ["adsorbate O (which had bonds to 1 C and 1 Si) to surface Ru, 2.27 Å", "adsorbate O (which had bonds to 1 C and 1 Si) to surface Ru, 2.27 Å"], "energy_from_the_same_zero_eV": -1.89}], "structure": {"about": "In Å, from the slab's nearest atom, with z along the outward normal.", "cell_ang": [[13.485, 0.0, 0.0], [-6.743, 11.678, 0.0], [0.0, 0.0, 30.0]], "adsorbate": ["Si 0.24 1.38 3.09", "C -3.90 1.93 3.61", "C -2.56 1.21 3.50", "C -1.40 2.19 3.27", "H -4.72 1.22 3.72", "H -3.91 2.61 4.46", "H -4.09 2.52 2.70", "H -2.38 0.61 4.40", "H -2.60 0.50 2.66", "H -1.61 2.79 2.36", "H -1.34 2.93 4.08", "C -0.16 -1.28 2.91", "O 0.15 -0.05 2.24", "H -0.21 -1.12 3.99", "H 0.63 -2.01 2.68", "H -1.12 -1.66 2.54", "C 2.19 3.25 2.96", "O 1.37 2.29 2.26", "H 3.23 3.01 2.76", "H 1.96 4.25 2.57", "H 1.98 3.21 4.03", "C 2.11 0.38 4.71", "O 0.85 1.05 4.56", "H 1.96 -0.52 5.31", "H 2.55 0.10 3.75", "H 2.80 1.04 5.24"], "nearest_atoms_of_the_slab": ["Ru 0.00 0.00 0.00", "Ru 1.36 2.37 0.00", "Ru -1.38 2.38 -0.04", "Ru -1.37 -2.34 -0.05", "Ru -2.72 0.02 -0.04", "Ru -4.06 2.36 -0.04", "Ru 2.71 4.71 -0.05", "Ru 1.37 -2.34 -0.06", "Ru 4.08 2.35 -0.05", "Ru -2.70 4.70 -0.04", "Ru -0.02 4.72 -0.05", "Ru 2.73 0.00 -0.05", "Ru -5.40 4.69 -0.04", "Ru -6.75 2.35 -0.04", "Ru 0.00 -4.65 -0.04", "Ru 1.35 7.03 -0.04"]}}, "as_the_other_functionals_relaxed_it": {"rev-vdW-DF2": {"lattice_longer_by_percent": 0.5, "bond_from_its_O_to_Ru_ang": 2.26}, "vdW-DF2": {"lattice_longer_by_percent": 3.6, "bond_from_its_O_to_Ru_ang": 2.43}}, "orbital_levels_from_the_vacuum_eV": {"about": "An empty level within 1.2 eV of the vacuum is left out.", "r²SCAN+rVV10": {"free_adsorbate": {"highest_filled": -6.64}}}, "runs_below": "They are those on the slab with its adsorbate, and any that ran out of memory. The references' had like inputs, and are left out with their warnings. The first steps were stopped after six on purpose, which the DFT code can call a failure.", "run_times": ["relaxations with a learned potential, and not DFT (126 atoms): 39 s on one shared H100.", "search for poses with the learned potential PET-MAD-S 1.6.0 and D3 (126 atoms): 1,916 s on 16 vCPUs (AMD EPYC).", "run in the DFT code that needed more memory, 9 runs: 77 to 329 s each on 8 vCPUs (AMD EPYC).", "r²SCAN+rVV10 first steps from several poses in the DFT code, 3 runs (126 atoms): 957 to 1,754 s each on 16 vCPUs (AMD EPYC).", "r²SCAN+rVV10 relaxation, 4 runs (126 atoms): 148 to 1,107 s each on 16 vCPUs (AMD EPYC).", "r²SCAN+rVV10 single point, 3 runs (126 atoms): 560 to 1,249 s each on 16 vCPUs (AMD EPYC).", "rev-vdW-DF2 relaxation (126 atoms): 1,825 s on 8 vCPUs (AMD EPYC).", "rev-vdW-DF2 single point (126 atoms): 212 s on 16 vCPUs (AMD EPYC).", "vdW-DF2 relaxation (126 atoms): 1,197 s on 16 vCPUs (AMD EPYC).", "vdW-DF2 single point (126 atoms): 147 s on 32 vCPUs (AMD EPYC)."]}